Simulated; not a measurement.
{"formula": "NaLiHfTe3", "space_group": "P2_1/m", "property": "Bader charges", "method": {"name": "r²SCAN+rVV10, with Bader's analysis of the density", "program": "our DFT code", "known_error": "In our tests on over 100 crystals, our DFT code's and VASP's mean charges of an element differed by 0.01 e in the median, and by about 0.3 e at most, in perchlorates, where our DFT code's match a calculation with all the electrons."}, "notes": ["Sites are numbered by element in the order of the structure's list, and are given only where an element's atoms differ by 0.05 e or more.", "A Bader charge is not an oxidation state: in a salt it's usually smaller, and in an alloy it also counts how the atoms share the space.", "Our own script averages the atoms' charges, and gives any maximum of the density on a bond between two like atoms of a non-metal or metalloid to those atoms.", "The values leave out spin–orbit coupling.", "The remaining notes are on the crystal's structure and ground state.", "Without spin–orbit coupling, a narrow gap in r²SCAN+rVV10 of a compound of Sb, Te, Hg or Tl can be too wide as well as too narrow.", "With spin–orbit coupling a gap in r²SCAN+rVV10 is usually too narrow, so it needn't be nearer the real one than the gap without."], "values": {"mean_charges_e": {"Na": 0.87, "Li": 0.86, "Hf": 1.86, "Te": -1.2}, "charges_of_unlike_sites_e": {"Te1": -1.1, "Te2": -1.4, "Te3": -1.09}, "mean_basin_volumes_Å3": {"Na": 10.8, "Li": 3.7, "Hf": 15.2, "Te": 46.1}}, "structure": {"cell": {"a": 8.126, "b": 4.14, "c": 10.394, "beta": 106.22}, "sites": [["Na", "2e", 0.2151, 0.25, 0.1791], ["Li", "2e", 0.4244, 0.25, 0.9055], ["Hf", "2e", 0.8112, 0.25, 0.337], ["Te", "2e", 0.427, 0.25, 0.6492], ["Te", "2e", 0.769, 0.25, 0.0556], ["Te", "2e", 0.9234, 0.25, 0.6329]], "relaxed_in": "r²SCAN+rVV10", "starting_structure": "a calculated one from the Open Quantum Materials Database"}, "ground_state": {"method": "r²SCAN+rVV10", "program": "our DFT code", "energy_above_hull_meV_per_atom": 38, "magnetic_order": "none"}, "run_times": {"this_property": ["Our DFT code, r²SCAN+rVV10 single point with Bader charges (12 atoms, 120 k-points): 19 s on 16 vCPUs (Intel Xeon)."]}}